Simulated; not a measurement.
{"formula": "Tb3FeAlS7", "space_group": "P6_3", "property": "relaxed structure and formation energy", "method": {"name": "r²SCAN", "program": "our DFT code", "known_error": "On compounds of trivalent lanthanides with 4f in the core in our tests, it missed measured volumes by 1.5% and five formation enthalpies by 0.1 eV per atom on average. Its competing phases and elements may have used any of our builds. Put on one zero, their energies agreed within 0.13 meV per atom in nine of ten, but about one magnetic run in fifty ended in another state."}, "notes": ["The hull is built from a list of measured and predicted phases of these elements, in the same method. Most of those were relaxed by a learned potential and then loosely by DFT, which in a few left the potential's cell as it was.", "A label such as S1 counts that element's sites, in the structure's order.", "Our list of phases has no other structure of this formula, so none was compared.", "Tb is calculated as trivalent, with its 4f electrons held in the core, so their moment and levels are left out. Its PAW file is pslibrary's, regenerated with an added f projector that was set by agreement with VASP.", "Holding 4f in the core leaves false steps in formation energy from one lanthanide to the next. The energy above the hull mostly cancels these steps. A frozen 4f shell overstates the lanthanides' contraction. In our r²SCAN tests against measured cells, insulators' volumes were typically 2% too large with Pr or Nd and 1 to 2% too small with Dy to Tm, against 0.5% too large with Y, La or Lu.", "r²SCAN can choose the wrong magnetic order, or give one to a crystal that really has none."], "caution": "Some of these results are doubtful; see the notes after them.", "structure": {"cell": {"a": 9.633, "c": 6.147}, "sites": [["Tb", "6c", 0.1542, 0.3776, 0], ["Fe", "2a", 0, 0, 0.1731], ["Al", "2b", "1/3", "2/3", 0.5761], ["S", "2b", "1/3", "2/3", 0.2133], ["S", "6c", 0.1018, 0.2374, 0.4138], ["S", "6c", 0.0914, 0.5698, 0.7296]], "relaxed_in": "r²SCAN", "before_relaxation": {"source": "a calculated one from the Materials Project", "space_group": "P6_3", "cell": {"a": 9.882, "c": 5.827}, "sites": [["Tb", "6c", 0.1321, 0.3721, 0], ["Fe", "2a", 0, 0, 0.2376], ["Al", "2b", "1/3", "2/3", 0.5795], ["S", "2b", "1/3", "2/3", 0.2007], ["S", "6c", 0.0865, 0.2397, 0.477], ["S", "6c", 0.097, 0.5852, 0.738]]}}, "values": {"formation_energy_eV_per_atom": -1.863, "energy_above_hull_meV_per_atom": 13, "band_gap_eV": 0.71, "gap_is_direct": false, "least_direct_gap_eV": 0.9, "density_g_per_cm3": 5.27, "volume_Å3_per_atom": 20.59, "magnetic_order_without_4f_moments": "antiferromagnetic", "kind_of_order_is_decided_in_this_method": false, "net_moment_without_4f_moments_μB_per_formula_unit": 0.0, "dimensions_of_bonding": 3, "is_polar": true, "nearest_neighbours_Å": {"Al–S": 2.23, "Fe–S": 2.48, "Tb–S": 2.76}, "neighbours": {"Tb": "7 S at 2.76 to 3.01 Å and 1 Fe at 3.34 Å [2 more S at 3.79 to 3.88 Å]", "Fe": "6 S (3 at 2.48 and 3 at 2.55 Å), 2 Fe at 3.07 Å and 3 Tb at 3.34 Å [FeS₆ octahedron, angles 85 to 93°]", "Al": "4 S (1 at 2.23 and 3 at 2.24 Å) [AlS₄ tetrahedron, angles 104 to 115°]", "S1": "1 Al at 2.23 Å and 3 Tb at 2.76 Å", "S2": "2 Fe at 2.48 and 2.55 Å and 3 Tb (1 at 2.78, 1 at 2.80 and 1 at 2.87 Å)", "S3": "1 Al at 2.24 Å and 3 Tb (1 at 2.77, 1 at 2.84 and 1 at 3.01 Å)"}, "shortest_distances_of_other_pairs_Å": {"Tb–Al": 3.57}, "lowest_mixture_of_other_formulas": [{"formula": "Tb3AlS6", "space_group": "Cmc2_1", "share_of_atoms": 0.833, "formation_energy_eV_per_atom": -2.141, "structure_is_from": "OQMD"}, {"formula": "FeS", "space_group": "P4/nmm", "share_of_atoms": 0.167, "formation_energy_eV_per_atom": -0.55, "structure_is_from": "the Materials Project"}], "energy_above_that_mixture_meV_per_atom": 13}, "notes_on_the_results": {"notes": ["DFT reaches this structure both by itself and after a learned potential has taken the relaxation's first steps. No distortion of lower symmetry was looked for, except any that an order of spins or orbitals brings, so the crystal may be unstable against one.", "The crystal's relaxation moved far from the starting structure.", "Through its 7 S, Tb shares a face with 1 Fe, edges with 4 Tb, 1 Fe and 1 Al, and corners with 6 Tb, 1 Fe and 2 Al. Through its 6 S, Fe shares faces with 3 Tb and 2 Fe, edges with 3 Tb, and corners with 3 Tb. Through its 4 S, Al shares edges with 3 Tb, and corners with 6 Tb.", "The formation energy is relative to hcp Tb (taken without spin, though weak 5d moments would lower that metal by about 20 meV per atom in r²SCAN with 4f frozen), ferromagnetic bcc Fe, fcc Al and orthorhombic S₈.", "The relaxed crystal is itself among the listed phases, one from the Materials Project, and the Materials Project or the COD lists a sample in its space group.", "The magnetic order is undecided, since the states that were compared may fill their orbitals differently.", "A distortion to a lower symmetry strains the crystal by up to 0.5% and shifts atoms by up to 0.04 Å, which is averaged out in the structure that is given. Before that averaging, Fe has 6 S at 2.46 to 2.55 Å.", "The band gap is indirect, from M to L. The least direct gap lies at M.", "Without a U, the gap in r²SCAN of a compound with moments on an open d shell can be several times too narrow."]}, "run_times": {"relaxation_and_ground_state": ["The learned potential PET-OMat, first guess at the structure, which DFT may not use (24 atoms): 12 s on 4 vCPUs (AMD EPYC).", "Our DFT code, r²SCAN single point, 2 runs (24 atoms, 36 k-points, spin-polarised): 95 s to 1.8 min each on 4 vCPUs (AMD EPYC).", "Our DFT code, r²SCAN single point, 6 runs (spin-polarised): from 23 s (24 atoms, 45 k-points, light settings) to 96 s (48 atoms, 4×4×4 k-mesh, light settings) on 16 vCPUs (AMD EPYC), summing to 5.2 min.", "Our DFT code, r²SCAN relaxation, 2 runs (24 atoms, spin-polarised): 2.9 min (45 k-points, 8 steps) and 4.8 min (96 k-points, 9 steps) on 16 vCPUs (AMD EPYC).", "Our DFT code, r²SCAN single point, 16 runs: from 12 s (24 atoms, 112 k-points, light settings) to 5.2 min (48 atoms, 64 k-points, spin-polarised, light settings) on 16 vCPUs, summing to 25 min.", "Our DFT code, r²SCAN relaxation, 4 runs (spin-polarised): from 66 s (24 atoms, 45 k-points, 7 steps) to 3.4 min (48 atoms, 24 k-points, 8 steps) on 16 vCPUs (AMD EPYC), summing to 7.6 min.", "Our DFT code, r²SCAN single point with band energies, 2 runs (24 atoms, 80 k-points, spin-polarised): 1.8 min (bands at 14 k-points) and 3.6 min (bands at 152 k-points) on 16 vCPUs (AMD EPYC).", "Together these used 14 vCPU-hours."]}}